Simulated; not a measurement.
{"reaction": "Mg(vinyl)2 → MgH(vinyl) + C2H2", "what": "β-Hydride elimination from vinyl in divinylmagnesium, in the gas", "ligands": {"vinyl": "vinyl"}, "about": "Each species is calculated as one uncharged molecule in vacuum, in its lowest form found, whatever its form in a real solid, liquid or vapour. Molecules are chosen to fill series, and some have never been made.", "series": ["β-Hydride elimination from vinyl in M(vinyl)2, in the gas", "β-Hydride elimination from X in MgX2, in the gas"], "method": {"program": "The DFT code, in Gaussian basis sets, with all electrons and scalar relativity (X2C).", "structures": "Shapes, conformers and spins were searched with the learned potential OrbMol-v2. The lowest few of each spin were then relaxed in PBE0-D3(BJ), which also gave the harmonic vibrations. That used x2c-TZVPPall on C and H, and the energies' basis on other atoms.", "energies": "Single points on those structures, each with a search for lower electronic states, in x2c-TZVPPall (quadruple zeta from K on) with added diffuse functions, and with no counterpoise correction. Open shells are unrestricted, and so is a singlet where that lowers it. Each species has the spin that is lowest in ωB97M-V, which is the main method. ωB97M(2) is a double hybrid.", "CCSD(T)": "On restricted Hartree–Fock orbitals, in x2c-TZVPPall, plus MP2's change on going to x2c-QZVPPall with added diffuse functions. Hf to Hg instead have cc-pwCVTZ-PP and cc-pwCVQZ-PP, with core potentials. The valence is correlated, with any shells just under it, and the rest is frozen. It isn't extrapolated to a complete basis.", "thermal_terms": "An ideal gas at 1 bar, of rigid rotors with PBE0-D3(BJ)'s unscaled harmonic vibrations. The entropy of modes under about 100 cm⁻¹ is damped by Grimme's formula. Only one conformer counts, so entropies and free energies of floppy molecules are rough. All the methods share these terms, and the spin–orbit shift.", "charges_and_bond_orders": "Intrinsic charges and spin populations come from the DFT code's own form of intrinsic atomic orbitals, and bond orders are Wiberg–Mayer indices in similar orbitals.", "spin_orbit_coupling": "Only degenerate radicals' first-order lowering is counted, from their PBE0 orbitals, or for a free atom from the DFT code's built-in PBE atom."}, "check_against_measurements": "This kind of step is unchecked, as the check had no such case. On 16 measured enthalpies of reductive elimination (of H2, CH4, SiH4 or a halogen, mostly from groups 13 and 14), ωB97M-V is off by a mean of 11 kJ/mol (3.7%), and passes the marks that were set beforehand.", "check_of_the_search": "Of 139 random reactions that were searched again, with 2.5 times the effort and other random starts, 0 of 263 species and 2 of 32 saddles came out over 4 kJ/mol lower. The largest fall in a barrier was 41 kJ/mol (13%). The reaction enthalpies moved by a mean of 0.1 kJ/mol (0.04%). That leaves out 1 whose repeat hadn't ended.", "products_less_reactants": {"enthalpy_at_298_K_kJ_per_mol": {"ωB97M-V": 159.5, "PBE0-D3(BJ)": 179.4, "r²SCAN-D4": 170.8, "ωB97M(2)": 156.6, "CCSD(T)": 157.4}, "agreement": "The 5 values agree on its sign. They span 23 kJ/mol, or 14% of ωB97M-V's.", "its_parts_kJ_per_mol": {"ωB97M-V electronic energy": 180.1, "spin–orbit shift": 0.0, "PBE0-D3(BJ) zero-point energy": -22.9, "heating to 298 K": 2.3}, "PBE0-D3(BJ)_entropy_at_298_K_J_per_mol_K": 124, "ωB97M-V_Gibbs_energy_at_1_bar_kJ_per_mol": {"298 K": 123, "500 K": 95, "700 K": 66}, "D3(BJ)_dispersion's_part_of_PBE0's_value_kJ_per_mol": 5.1}, "barrier": {"path": "One step, in the reactant's spin, in which a hydrogen moves from the ligand's β carbon to the centre, through a four-membered ring. No other mechanism was searched, and one may be faster.", "search": "It's the lowest found in 32 tries with the learned potential OrbMol-v2, refined in PBE0-D3(BJ). It was followed downhill to both sides in PBE0-D3(BJ) too.", "check_against_measurements": "This reaction counts as unchecked, as the check had too few cases like it. A check on 9 measured activation energies (of β-hydride elimination from alkyls of B, Al and Ga, and of the decay of SiH4, Si2H6 and GeH4) missed its marks, as only 5 gave a saddle in PBE0. With ωB97M-V added for such saddles, 9 of the same cases give one, and ωB97M-V is off by a mean of 10 kJ/mol (6.3%), and most on Si2H6, whose saddle lies under its products. Its changes between like molecules are 83% off, and too few are clear for a verdict.", "from_the_separate_reactants_to_the_saddle_without_tunnelling": {"enthalpy_at_298_K_kJ_per_mol": {"ωB97M-V": 189.4, "PBE0-D3(BJ)": 190.2, "r²SCAN-D4": 174.4, "ωB97M(2)": 193.5, "CCSD(T)": 191.6}, "agreement": "The 5 values agree on its sign. They span 19 kJ/mol, or 10% of ωB97M-V's.", "its_parts_kJ_per_mol": {"ωB97M-V electronic energy": 208.9, "spin–orbit shift": 0.0, "PBE0-D3(BJ) zero-point energy": -19.0, "heating to 298 K": -0.5}, "PBE0-D3(BJ)_entropy_at_298_K_J_per_mol_K": -13, "ωB97M-V_Gibbs_energy_at_1_bar_kJ_per_mol": {"298 K": 193, "500 K": 195, "700 K": 196}, "D3(BJ)_dispersion's_part_of_PBE0's_value_kJ_per_mol": -1.6}, "saddle_in_PBE0-D3(BJ)": {"imaginary_wavenumber_cm⁻¹": 721, "breaking": [{"bond": "C–H", "length_Å": 1.902, "order": 0.29}, {"bond": "Mg–C", "length_Å": 2.245, "order": 0.06}], "forming": [{"bond": "Mg–H", "length_Å": 1.763, "order": 0.2}], "moving_hydrogen's_intrinsic_charge_e": -0.52, "centre's_intrinsic_charge_e": 1.5, "atoms_Å": "Mg 0.000 0.000 0.000; C -1.582 -1.455 0.960; C -1.192 -0.631 1.795; H -2.120 -2.274 0.536; H -0.838 -1.338 -0.786; H -1.216 -0.226 2.787; C 1.557 2.338 1.089; C 1.331 1.590 0.006; H 2.256 3.176 1.098; H 1.055 2.161 2.039; H 1.905 1.883 -0.877"}}, "rates": {"method": "Transition-state theory for this one path, with no tunnelling or recrossing. It's capped where the step or its reverse would outrun the collisions of hard spheres 5 Å across. It's the forward rate alone, in the high-pressure limit, so a small molecule at a reactor's pressure can be far slower, and a surface far faster. The rates aren't checked against measurements, and an error of 10 kJ/mol changes one 8-fold at 300 °C. The methods share their entropies, whose error can be tenfold too, and isn't in the spread.", "200 °C": {"log10_of_the_rate_per_s": {"ωB97M-V": -8.5, "PBE0-D3(BJ)": -8.6, "r²SCAN-D4": -6.9, "ωB97M(2)": -9.0, "CCSD(T)": -8.8}, "spread_across_methods_in_powers_of_ten": 2.1, "in_ωB97M-V": {"set_by": "the saddle", "ΔH_kJ_per_mol": 190, "log10_of_the_prefactor_of_exp(−ΔH/RT)_per_s": 12.5}}, "300 °C": {"log10_of_the_rate_per_s": {"ωB97M-V": -4.7, "PBE0-D3(BJ)": -4.8, "r²SCAN-D4": -3.4, "ωB97M(2)": -5.1, "CCSD(T)": -4.9}, "spread_across_methods_in_powers_of_ten": 1.7, "in_ωB97M-V": {"set_by": "the saddle", "ΔH_kJ_per_mol": 191, "log10_of_the_prefactor_of_exp(−ΔH/RT)_per_s": 12.6}}, "400 °C": {"log10_of_the_rate_per_s": {"ωB97M-V": -2.1, "PBE0-D3(BJ)": -2.1, "r²SCAN-D4": -0.9, "ωB97M(2)": -2.4, "CCSD(T)": -2.2}, "spread_across_methods_in_powers_of_ten": 1.5, "in_ωB97M-V": {"set_by": "the saddle", "ΔH_kJ_per_mol": 191, "log10_of_the_prefactor_of_exp(−ΔH/RT)_per_s": 12.8}}}, "species": [{"species": "Mg(vinyl)2", "name": "divinylmagnesium", "formula": "C4H6Mg", "spin": "singlet", "starts_relaxed": {"by the learned potential": 32, "by DFT, until clearly higher": 2}, "in_PBE0-D3(BJ)": {"bonds_to_the_centre": [{"ligand": "vinyl", "count": 2, "distances_Å": {"Mg–C": 2.072}, "bond_order": 0.46, "relaxed_force_constant_N_per_m": 172, "ligand's_intrinsic_charge_e": -0.71}], "angles_degrees": {"C–Mg–C": [178]}, "centre's_charge_e": {"intrinsic": 1.41, "Bader": 1.59}, "dipole_moment_D": 0.21, "highest_filled_level_eV": -6.78, "orbital_gap_eV": 6.12, "zero_point_energy_kJ_per_mol": 214.3, "entropy_at_298_K_J_per_mol_K": 361, "strongest_harmonic_infrared_bands_[cm⁻¹,km/mol]": [[387, 96], [638, 110], [989, 86], [3088, 78], [3148, 69]], "atoms_Å": "Mg 0.000 0.000 0.000; C -1.532 -2.592 -0.010; C -1.366 -1.427 0.625; H -2.247 -3.349 0.312; H -0.961 -2.867 -0.895; H -2.012 -1.297 1.497; C 2.238 1.978 0.287; C 1.404 1.405 -0.588; H 2.983 2.721 0.003; H 2.230 1.741 1.350; H 1.534 1.745 -1.618"}}, {"species": "MgH(vinyl)", "name": "hydrido(vinyl)magnesium", "formula": "C2H4Mg", "spin": "singlet", "starts_relaxed": {"by the learned potential": 32, "by DFT, until clearly higher": 3}, "in_PBE0-D3(BJ)": {"bonds_to_the_centre": [{"ligand": "H", "count": 1, "distances_Å": {"Mg–H": 1.705}, "bond_order": 0.55, "relaxed_force_constant_N_per_m": 149, "ligand's_intrinsic_charge_e": -0.61}, {"ligand": "vinyl", "count": 1, "distances_Å": {"Mg–C": 2.072}, "bond_order": 0.42, "relaxed_force_constant_N_per_m": 172, "ligand's_intrinsic_charge_e": -0.71}], "angles_degrees": {"C–Mg–H": [179]}, "centre's_charge_e": {"intrinsic": 1.32, "Bader": 1.56}, "dipole_moment_D": 0.4, "highest_filled_level_eV": -6.94, "orbital_gap_eV": 6.26, "zero_point_energy_kJ_per_mol": 120.0, "entropy_at_298_K_J_per_mol_K": 285, "strongest_harmonic_infrared_bands_[cm⁻¹,km/mol]": [[284, 74], [344, 252], [404, 225], [989, 43], [1616, 233]], "atoms_Å": "Mg 0.000 0.000 0.000; H -0.368 -0.367 1.623; C 1.558 1.214 -2.268; C 0.489 0.473 -1.957; H 1.827 1.470 -3.293; H 2.237 1.615 -1.517; H -0.094 0.145 -2.821"}}, {"species": "C2H2", "name": "acetylene", "formula": "C2H2", "smiles": "C#C", "spin": "singlet"}], "run_times": ["search over shapes, conformers and spins, with the learned potential OrbMol-v2, 3 runs (4 to 11 atoms): 14 to 76 s each on 4 vCPUs (AMD EPYC).", "PBE0-D3(BJ) relaxations and vibrations, in the DFT code, 3 runs (4 to 11 atoms): 8 to 97 s each on 4 vCPUs (AMD EPYC).", "single points in four functionals, with PBE0's charges and bond orders, in the DFT code, 4 runs (4 to 11 atoms): 18 to 76 s each on 4 vCPUs (AMD EPYC).", "CCSD(T) in a triple-zeta basis, and MP2 in a quadruple-zeta one, in the DFT code, 3 runs (7 to 11 atoms): 17 to 54 s each on 8 vCPUs (AMD EPYC).", "CCSD(T) in a triple-zeta basis, and MP2 in a quadruple-zeta one, in the DFT code (4 atoms): 8 s on 4 vCPUs (AMD EPYC).", "search for the saddle point, with the learned potential OrbMol-v2 (11 atoms): 150 s on 4 vCPUs (AMD EPYC).", "PBE0-D3(BJ) saddle search and vibrations, in the DFT code (11 atoms): 188 s on 4 vCPUs (AMD EPYC)."]}